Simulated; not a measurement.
{"formula": "Ba4As3", "space_group": "I-43d", "property": "Bader charges", "method": {"name": "r²SCAN+rVV10, with Bader's analysis of the density", "program": "our DFT code", "known_error": "In our tests on over 100 crystals, our DFT code's and VASP's mean charges of an element differed by 0.01 e in the median, and by about 0.3 e at most, in perchlorates, where our DFT code's match a calculation with all the electrons."}, "notes": ["A Bader charge is not an oxidation state: in a salt it's usually smaller, and in an alloy it also counts how the atoms share the space.", "Our own script averages the atoms' charges, and gives any maximum of the density on a bond between two like atoms of a non-metal or metalloid to those atoms.", "Electrons between the atoms, as in an electride, count as an atom's unless the density has a maximum there."], "caution": "The crystal's structure or ground state is in some doubt; see the notes after the results.", "structure": {"cell": {"a": 9.913}, "sites": [["Ba", "16c", 0.0712, 0.0712, 0.0712], ["As", "12a", 0.375, 0, 0.25]], "relaxed_in": "r²SCAN+rVV10", "starting_structure": "a calculated one from the Materials Project"}, "values": {"mean_charges_e": {"Ba": 1.27, "As": -1.69}, "mean_basin_volumes_Å3": {"Ba": 28.9, "As": 42.7}}, "ground_state": {"method": "r²SCAN+rVV10", "program": "our DFT code", "energy_above_hull_meV_per_atom": 42, "magnetic_order": "ferromagnetic", "kind_of_order_is_decided_in_this_method": false}, "notes_on_the_results": {"notes": ["The remaining notes are on the crystal's structure and ground state.", "DFT often gives a metal weak moments that the real one lacks, so this one's may not be real."]}, "run_times": {"this_property": ["Our DFT code, r²SCAN+rVV10 single point with Bader charges (14 atoms, 6×6×6 k-mesh, spin-polarised): 58 s on 16 vCPUs (AMD EPYC)."]}}